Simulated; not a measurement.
{"formula": "NiPd9Zn2", "space_group": "P4/mmm", "property": "magnetic ground state among collinear orders", "method": {"name": "r²SCAN", "program": "dft", "known_error": "On metals of V to Ni other than oxides and halides in our tests, it told rightly whether a magnet has a net moment or is an antiferromagnet in 82 of 96, made strong magnets' net moments 14% too large on average, and gave moments to 13 of 22 that have no magnetic order. Its competing phases and elements may have used any of our builds. Put on one zero, their energies agreed within 0.13 meV per atom in nine of ten, but about one magnetic run in fifty ended in another state."}, "notes": ["The moments are spins alone, and a site's is that within a sphere whose radius is about 0.4 of its atom's shortest bond.", "A label such as Pd1 counts that element's sites, in the structure's order.", "Moments that are too large can reverse the polarisation's sign, as they do in iron.", "In our tests r²SCAN made most magnetic metals' net moments too large, a few by over half. A weak moment can be several times too large, and even a large one may not be real."], "caution": "Some of these results are doubtful; see the notes after them.", "structure": {"cell": {"a": 3.861, "c": 11.563}, "sites": [["Ni", "1a", 0, 0, 0], ["Pd", "1c", 0.5, 0.5, 0], ["Pd", "2e", 0, 0.5, 0.5], ["Pd", "2h", 0.5, 0.5, 0.331], ["Pd", "4i", 0, 0.5, 0.1635], ["Zn", "2g", 0, 0, 0.3333]], "relaxed_in": "r²SCAN", "starting_structure": "a calculated one from the Alexandria database"}, "values": {"magnetic_order": "ferromagnetic", "kind_of_order_is_decided_in_this_method": false, "net_moment_μB_per_formula_unit": 2.18, "magnetisation_T": 0.15, "site_moments_μB": {"Ni": 1.1, "Pd1": 0.23, "Pd2": 0.07, "Pd3": 0.09, "Pd4": 0.19}, "spin_polarisation_at_fermi_level_percent": -22, "list_of_orders": [{"order": "parallel spins", "energy_meV_per_magnetic_atom": 0}, {"order": "spins opposed in none of the Ni–Ni pairs at 3.84 Å, none at 3.86 Å and all at 11.62 Å", "energy_meV_per_magnetic_atom": 0.7}, {"order": "spins opposed in half of the Ni–Ni pairs at 3.84 Å, none at 3.86 Å and none at 11.62 Å", "energy_meV_per_magnetic_atom": 29}, {"order": "spins opposed in all of the Ni–Ni pairs at 3.84 Å, all at 3.86 Å and none at 11.62 Å", "energy_meV_per_magnetic_atom": 32}]}, "ground_state": {"method": "r²SCAN", "program": "dft", "energy_above_hull_meV_per_atom": 41}, "notes_on_the_results": {"notes": ["By their coarse meshes of k-points, the list's energies can be several meV off.", "The polarisation is averaged over about 0.1 eV, and is negative since it favours the minority spin.", "The magnetic order is undecided, since the lowest states are too close to rank with confidence. One of them has opposed spins and no net moment, and the values are for another.", "This is the lowest state found from ten collinear starts. The list's distances and energies, per Ni, are from rougher runs with fewer k-points, on the structure relaxed from parallel spins. With the two compared states relaxed and with the full k-points, the best other state lies 1.3 meV per Ni higher. The list leaves out further states, from +39 up.", "In its magnetic order, a distortion shifts atoms by up to 0.03 Å, which is averaged out in the structure that is given.", "The search for the ground state has two passes, and its times and messages cover both. That descent is used where it ends clearly lower. The competing phases had no such descent, so a magnetic one may have a lower state too, which would raise the crystal against it. Other runs, those with parallel spins too, may have ended in higher fillings of the orbitals with no warning, so the differences between the magnetic orders can be off either way.", "The filling of the orbitals can lower the symmetry, and so split sites and k-points that would be equivalent. The space group, polarity and names of k-points here are those of the structure with any slight distortion averaged out. To within 0.01 Å, the relaxed atoms themselves have the space group P2/m."]}}